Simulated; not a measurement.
{"formula": "BaNiGa3", "space_group": "I4mm", "property": "orbital make-up of the electronic states", "method": {"name": "r²SCAN, with Löwdin's projections of the states", "program": "our DFT code", "known_error": "In our tests on 61 crystals, our DFT code and VASP agreed within 0.05 eV on a centre and 1 point on a share nine times in ten, but another choice of orbitals often changes a share by 10 to 60% of itself, and typically moves a centre by 0.1 eV, or by 0.3 for an early metal's d and 0.7 for a metal's p."}, "notes": ["Our DFT code projects the states on free atoms' orbitals, made orthogonal by Löwdin's method, and our own script averages over energy, so counts and shares are approximate.", "A shell's centre is the mean energy of the middle 80% of its filled states, over all its element's atoms, and its marks are the means around their 10% and 90% points. Its count includes its share of the bonds, so a formally empty shell has one too.", "Energies are from the Fermi level, and states are counted down to −12 eV, or −17 for Ba 5p, Ga 4s and Ga 4p. A shell may have gaps between its marks, so its centre is a mean and needn't be a level. Weight in a distant band can pull a mark far out, and the centre too.", "Densities of states are of both spins, and are converged to about 5%, except beside narrow peaks and in dips. Those at the Fermi level are averaged over about 0.1 eV, so beside a steep edge they take in its tail.", "The rest of the states lies in shells that aren't named, such as most elements' outer s, or in no orbital, as between the atoms. Most metals' empty p shells aren't projected on, so their neighbours' counts and shares take in part of that weight.", "The empty d shell of Ba is projected on for the shares, and not for the counts.", "The d shell of Ba is wide enough to take in part of the neighbours' states, so its weight at the Fermi level can be too high.", "These states are calculated without spin–orbit coupling, which would split Ba 5p."], "values": {"filled_shells": {"Ba 5p": {"electrons_per_atom": 5.9, "centre_eV": -13.07, "lower_mark_eV": -13.3, "upper_mark_eV": -11.3}, "Ni 3d": {"electrons_per_atom": 8.9, "centre_eV": -1.53, "lower_mark_eV": -2.4, "upper_mark_eV": -0.8}, "Ga 4s": {"electrons_per_atom": 1.3, "centre_eV": -5.85, "lower_mark_eV": -8.7, "upper_mark_eV": -2.4}, "Ga 4p": {"electrons_per_atom": 2.3, "centre_eV": -2.68, "lower_mark_eV": -8.4, "upper_mark_eV": -0.4}}, "states_at_the_fermi_level_per_eV_per_atom": 0.55, "mean_states_per_eV_per_atom_in_ranges_from_the_fermi_level": {"−1.5 to 0 eV": 0.99, "−0.3 to 0 eV": 0.59, "0 to 0.3 eV": 0.52, "0 to 1.5 eV": 0.38}, "shares_at_the_fermi_level_percent": {"Ga 4p": 46, "Ni 3d": 24, "Ba 5d": 19, "Ga 4s": 5, "the rest": 5}, "states_at_the_fermi_level_per_eV_per_atom_of_its_element": {"Ba 5d": 0.53, "Ni 3d": 0.66, "Ga 4s": 0.05, "Ga 4p": 0.42}}, "structure": {"cell": {"a": 4.425, "c": 10.57}, "sites": [["Ba", "2a", 0, 0, 0], ["Ni", "2a", 0, 0, 0.3641], ["Ga", "2a", 0, 0, 0.6036], ["Ga", "4b", 0, 0.5, 0.2576]], "relaxed_in": "r²SCAN", "starting_structure": "a calculated one from the Alexandria database"}, "ground_state": {"method": "r²SCAN", "program": "our DFT code", "energy_above_hull_meV_per_atom": 119, "magnetic_order": "none"}, "notes_on_the_results": {"notes": ["Within 1.5 eV of the Fermi level the density of states, per eV and atom and averaged over about 0.1 eV, is highest (1.89) at −1.30 eV. It stays above half of that from −2.38 to −0.83 eV, which reaches beyond those 1.5 eV. Within 1.5 eV of the Fermi level it is lowest (0.25) at +1.30 eV."]}, "run_times": {"this_property": ["Our DFT code, r²SCAN single point with density of states, 2 runs (5 atoms, 9×9×9 k-mesh, 16×16×16 k-mesh for the density of states): 2.4 min each on 4 vCPUs (Intel Xeon).", "Of these, the runs added for the analysis of the shells (methods run: r²SCAN) used 9.7 vCPU-minutes.", "Of these, the runs added for the analysis of the Fermi level (methods run: r²SCAN) used 9.7 vCPU-minutes.", "A calculation may also rest on runs that weren't added for it."]}}